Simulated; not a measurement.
{"material": "amorphous SiO₂/largely crystalline HfO₂ with an oxide layer of 50% Dy and 50% Nd", "family": "dipole layers between amorphous silica and largely crystalline hafnia", "design": {"dopant": "Dy", "codopant": "Nd", "share": 50}, "added_cations_1e14_per_cm2": {"Dy": 3.63, "Nd": 3.63}, "method": "Learned potentials made this structure. NEP89 quenched the two films, and PET-MAD relaxed them, and then, with every mass set to 25 u, melted the middle of the stack at 5000 K, held it at 3200 K for 4.5 ps, cooled it to 1400 K in 9 ps and then to 100 K, and relaxed it. r²SCAN in our DFT code at 500 eV (PAW, Γ point, dipole correction) then relaxed it for up to 12 steps, towards 0.12 eV/Å. Atoms tagged 0 stayed where the potentials put them, and those tagged 2 moved as one body. The undoped stacks' and crystalline oxides' values were calculated beforehand in our DFT code, with the same PAW files. A threshold shift is the vacuum step of a blank, which is the same stack with a layer of HfO₂, less this stack's. The learned potential is poor for open 4f shells, so it melted Y in place of Dy, and only the DFT relaxation tells the two apart. There Dy is trivalent, with its 4f electrons held in the core, so their levels are left out of the gap. The learned potential is poor for open 4f shells, so it melted La in place of Nd, and only the DFT relaxation tells the two apart. There Nd is trivalent, with its 4f electrons held in the core, so their levels are left out of the gap.", "check_against_measurements": "This method missed its check: for six elements, differences between mean shifts were 0.32 V off, where 0.25 was allowed and predicting no change gives 0.44. That supports a large change's direction, and not its size. The other quantities are unchecked. Measured with Dy alone, in other stacks: about −0.25 V from a 1 nm cap, of which an unknown share reached the interface (Van Elshocht et al., Journal of Vacuum Science and Technology B 27, 209, 2009). No measured shift was compared for Nd.", "limits": "There is no silicon channel, gate metal or fixed charge, and the layer was put at the interface by hand. The potentials have no explicit long-range electrostatics. PET-MAD's energies favour large dipoles more than r²SCAN's do, so it probably exaggerates differences between layers. The slab's free faces can set its gap. The melt's height is fixed by an assumed volume for each oxide, which the added thickness mostly repeats.", "note": "This is one small glass. Its step scatters from glass to glass by 0.6 to 1.2 V, depending on the layer, so only the mean of many is a prediction. A state's shares are as our DFT code divides it among the atoms, and another division would give other shares.", "caution": "Some of these results are doubtful; see the notes after them.", "zero_of_the_shifts": "The blank only adds HfO₂ to HfO₂, which should shift nothing, yet its vacuum step lies 0.26 ± 0.05 V from that of the stack with no layer, for an unknown cause. So the zero of these shifts is unsure by about that much, and those from the blank were mostly more negative than the measured ones.", "threshold_shift_of_all_cells_V": {"mean": -0.592, "standard_error": 0.069, "cells": 128, "mean_from_the_stack_with_no_layer": -0.327}, "r2SCAN": {"vacuum_step_hafnia_less_silica_eV": -1.683, "slab_gap_eV": 3.669, "highest_filled_state_shares": {"Si": 0.03, "O": 0.95, "Hf": 0.0, "Dy": 0.01, "Nd": 0.0}, "lowest_empty_state_shares": {"Si": 0.0, "O": 0.42, "Hf": 0.24, "Dy": 0.01, "Nd": 0.32}, "threshold_shift_V": 1.062, "largest_force_left_eV_per_angstrom": 0.434, "dopants": {"Dy": {"effective_coordination_number": 5.26, "oxygen_bond_angstrom": 2.251, "share_of_its_oxygens_on_Si": 0.57, "share_of_its_oxygens_on_Hf": 0.48}, "Nd": {"effective_coordination_number": 6.05, "oxygen_bond_angstrom": 2.422, "share_of_its_oxygens_on_Si": 0.35, "share_of_its_oxygens_on_Hf": 0.65}}, "Si_O_Si_bridges": 41, "oxygens_on_one_Si": 14, "O_O_bonds": 0}, "structure_from_the_learned_potentials": {"cell_angstrom": [10.5, 10.5, 30.0], "elements": "Si O O Si Si O O O O Si O O O Si O Si O Si O O O O Si O Si Si Si Si O O Si O O O Si Si Si Si O O O O Si O O O Si O O O O O O O O Si O O O O O O O O O Si O Si O Si O Si O O O Hf O O Hf O Hf Hf Hf O O Hf Hf O Hf O O O Hf O Hf O O O O O Hf Hf O O Hf O Hf O O O O O O Hf Hf O O Hf O O O O O Hf O Hf O O O Hf O Hf O O O Hf Hf O O Hf O O O O Dy O O O Nd O O O O O O O Dy O Dy Nd Dy O Nd Nd", "tags": "01111010111010101101110001110011001101001000010100111111110111100010000121221121212121122221121111212221221111211112212212112222221221121211212111111111111111111111", "positions_angstrom": [[6.169, 8.598, 8.766], [3.126, 1.402, 12.129], [9.73, 3.104, 10.027], [2.269, 8.121, 13.324], [7.2, 3.787, 14.231], [3.147, 6.063, 7.007], [0.188, 6.057, 11.166], [7.966, 6.501, 6.263], [5.508, 8.084, 10.182], [6.187, 7.092, 11.271], [8.094, 3.152, 18.377], [3.481, 0.656, 8.426], [6.75, 4.981, 15.214], [1.668, 5.991, 7.697], [7.486, 10.123, 11.878], [1.436, 3.488, 6.398], [3.527, 7.677, 14.22], [3.671, 0.269, 13.131], [7.749, 8.847, 8.957], [5.817, 1.898, 16.47], [5.061, 1.304, 10.418], [2.671, 5.258, 11.336], [9.06, 3.06, 6.743], [9.16, 4.525, 7.388], [2.323, 1.757, 8.614], [9.056, 10.076, 11.355], [3.985, 4.983, 12.209], [1.684, 6.463, 10.816], [2.502, 4.258, 5.385], [5.231, 5.897, 5.607], [8.6, 7.683, 9.745], [7.796, 4.564, 12.951], [0.892, 1.212, 9.136], [1.892, 6.64, 9.177], [6.444, 9.508, 12.925], [9.974, 3.723, 14.797], [6.396, 6.218, 6.751], [3.463, 4.895, 15.42], [6.425, 4.864, 7.688], [9.197, 1.808, 7.777], [8.426, 3.038, 15.062], [5.918, 7.503, 7.606], [6.14, 3.351, 7.111], [2.119, 2.193, 7.062], [5.834, 2.175, 8.18], [2.923, 2.743, 9.782], [3.899, 4.96, 6.034], [6.611, 7.846, 12.694], [10.445, 3.09, 5.803], [4.702, 3.563, 6.362], [1.968, 4.916, 16.063], [3.82, 3.283, 15.681], [2.228, 7.726, 11.734], [9.994, 10.412, 12.59], [5.193, 5.968, 11.781], [3.896, 2.273, 11.002], [4.526, 3.536, 11.754], [9.085, 0.573, 10.099], [7.493, 2.953, 6.228], [3.688, 5.02, 13.81], [7.614, 6.64, 10.613], [9.434, 8.549, 10.821], [9.738, 5.34, 14.907], [9.209, 6.753, 8.595], [0.376, 6.528, 6.776], [5.028, 0.92, 8.845], [4.321, 5.837, 16.439], [9.854, 1.72, 9.259], [5.696, 10.062, 8.345], [9.309, 6.097, 7.146], [1.32, 4.409, 7.758], [4.945, 2.196, 15.155], [7.401, 10.148, 22.798], [1.811, 9.102, 16.49], [2.147, 2.413, 24.563], [5.651, 3.784, 23.088], [3.17, 0.923, 17.373], [6.62, 7.443, 16.038], [3.903, 6.368, 24.191], [0.271, 8.874, 18.888], [2.15, 3.783, 23.09], [7.46, 9.338, 16.297], [9.15, 9.034, 23.09], [8.734, 0.39, 15.65], [5.653, 5.222, 24.614], [7.24, 3.076, 20.287], [0.349, 7.647, 20.513], [7.399, 7.622, 22.606], [0.403, 6.369, 24.191], [0.398, 7.621, 22.606], [9.15, 7.664, 24.564], [9.214, 6.445, 20.62], [2.041, 9.944, 18.292], [5.652, 10.473, 24.613], [3.79, 2.019, 20.452], [7.656, 0.319, 17.921], [1.012, 6.044, 19.49], [9.199, 3.645, 20.952], [2.148, 7.663, 24.566], [2.177, 8.61, 20.96], [2.15, 9.033, 23.092], [7.402, 6.369, 24.19], [3.895, 7.621, 22.607], [7.339, 5.16, 19.721], [0.401, 1.12, 24.188], [0.4, 10.147, 22.8], [0.316, 2.208, 20.476], [5.929, 8.906, 21.017], [2.395, 9.805, 13.378], [5.843, 1.665, 19.679], [0.397, 2.371, 22.604], [7.765, 8.294, 18.768], [5.392, 3.704, 20.99], [9.57, 4.96, 19.271], [9.043, 9.972, 19.216], [9.15, 10.472, 24.614], [3.894, 2.371, 22.605], [7.281, 7.312, 20.434], [0.402, 4.898, 22.801], [2.151, 10.472, 24.614], [3.242, 8.236, 18.459], [5.648, 2.414, 24.559], [2.242, 3.491, 21.041], [4.122, 8.523, 20.282], [2.153, 5.221, 24.615], [3.901, 1.12, 24.189], [9.148, 2.414, 24.56], [3.901, 4.897, 22.8], [5.648, 7.664, 24.562], [9.151, 3.785, 23.088], [9.131, 8.902, 20.97], [7.401, 1.12, 24.187], [3.9, 10.147, 22.8], [0.45, 3.427, 18.872], [5.502, 9.526, 17.099], [5.65, 9.035, 23.09], [5.229, 0.735, 17.98], [7.396, 2.373, 22.603], [9.133, 1.126, 20.323], [8.951, 1.815, 17.003], [9.152, 5.223, 24.614], [1.894, 1.1, 19.962], [7.402, 4.9, 22.798], [3.62, 3.262, 18.853], [4.118, 8.061, 16.236], [9.097, 8.229, 15.597], [5.205, 6.783, 19.798], [0.105, 2.83, 16.049], [0.176, 10.108, 14.645], [0.051, 3.299, 13.388], [5.963, 2.76, 14.026], [9.114, 5.821, 17.578], [10.428, 0.748, 17.903], [4.015, 10.451, 19.601], [6.698, 9.692, 14.48], [4.107, 0.95, 14.549], [1.989, 2.836, 17.292], [0.876, 7.837, 14.093], [9.653, 4.307, 11.689], [0.429, 6.874, 16.36], [7.92, 6.684, 14.383], [4.932, 9.944, 12.558], [6.668, 5.583, 17.449], [3.349, 5.241, 19.951]]}, "structure_after_r2SCAN": {"cell_angstrom": [10.5, 10.5, 30.0], "elements": "Si O O Si Si O O O O Si O O O Si O Si O Si O O O O Si O Si Si Si Si O O Si O O O Si Si Si Si O O O O Si O O O Si O O O O O O O O Si O O O O O O O O O Si O Si O Si O Si O O O Hf O O Hf O Hf Hf Hf O O Hf Hf O Hf O O O Hf O Hf O O O O O Hf Hf O O Hf O Hf O O O O O O Hf Hf O O Hf O O O O O Hf O Hf O O O Hf O Hf O O O Hf Hf O O Hf O O O O Dy O O O Nd O O O O O O O Dy O Dy Nd Dy O Nd Nd", "tags": "01111010111010101101110001110011001101001000010100111111110111100010000121221121212121122221121111212221221111211112212212112222221221121211212111111111111111111111", "positions_angstrom": [[6.169, 8.598, 8.766], [3.098, 1.373, 12.049], [9.732, 3.136, 9.953], [2.357, 8.133, 13.249], [7.106, 3.841, 14.051], [3.147, 6.063, 7.007], [0.153, 6.192, 11.105], [7.966, 6.501, 6.263], [5.521, 8.073, 10.175], [6.192, 7.074, 11.257], [7.953, 3.417, 18.052], [3.481, 0.656, 8.426], [6.694, 4.942, 15.141], [1.668, 5.991, 7.697], [7.488, 10.12, 11.894], [1.436, 3.488, 6.398], [3.652, 7.719, 14.104], [3.672, 0.265, 13.056], [7.749, 8.847, 8.957], [5.882, 2.066, 16.268], [5.068, 1.336, 10.411], [2.605, 5.277, 11.339], [9.06, 3.06, 6.743], [9.16, 4.525, 7.388], [2.323, 1.757, 8.614], [9.046, 10.108, 11.34], [3.937, 5.015, 12.174], [1.673, 6.508, 10.799], [2.502, 4.258, 5.385], [5.231, 5.897, 5.607], [8.615, 7.701, 9.74], [7.664, 4.699, 12.823], [0.892, 1.212, 9.136], [1.892, 6.64, 9.177], [6.445, 9.49, 12.926], [9.957, 3.792, 14.48], [6.396, 6.218, 6.751], [3.461, 4.917, 15.381], [6.425, 4.864, 7.688], [9.197, 1.808, 7.777], [8.402, 3.06, 14.749], [5.918, 7.503, 7.606], [6.14, 3.351, 7.111], [2.119, 2.193, 7.062], [5.834, 2.175, 8.18], [2.934, 2.776, 9.74], [3.899, 4.96, 6.034], [6.604, 7.829, 12.676], [10.445, 3.09, 5.803], [4.702, 3.563, 6.362], [2.022, 5.04, 16.159], [3.734, 3.294, 15.498], [2.296, 7.764, 11.662], [10.002, 10.458, 12.541], [5.163, 5.964, 11.721], [3.878, 2.291, 10.971], [4.456, 3.556, 11.754], [9.046, 0.6, 10.084], [7.493, 2.953, 6.228], [3.647, 5.121, 13.784], [7.635, 6.634, 10.608], [9.428, 8.586, 10.808], [9.735, 5.384, 14.716], [9.209, 6.753, 8.595], [0.376, 6.528, 6.776], [5.028, 0.92, 8.845], [4.336, 5.836, 16.431], [9.854, 1.72, 9.259], [5.696, 10.062, 8.345], [9.309, 6.097, 7.146], [1.32, 4.409, 7.758], [4.916, 2.255, 14.997], [7.56, 10.586, 22.422], [1.732, 9.206, 16.368], [2.307, 2.85, 24.188], [5.811, 4.221, 22.713], [3.236, 1.016, 17.114], [6.636, 7.428, 16.053], [4.062, 6.805, 23.816], [0.342, 9.563, 18.681], [2.31, 4.22, 22.715], [7.577, 9.324, 16.338], [9.31, 9.472, 22.715], [8.916, 0.331, 15.736], [5.813, 5.66, 24.239], [7.383, 3.239, 20.048], [0.404, 8.155, 20.14], [7.559, 8.06, 22.231], [0.562, 6.807, 23.816], [0.558, 8.059, 22.231], [9.31, 8.101, 24.188], [9.36, 6.869, 20.373], [2.303, 9.996, 18.1], [5.812, 10.91, 24.238], [3.898, 2.612, 20.102], [7.568, 0.641, 17.771], [0.884, 6.68, 18.768], [9.365, 4.049, 20.591], [2.308, 8.1, 24.19], [2.28, 8.951, 20.534], [2.31, 9.471, 22.717], [7.562, 6.806, 23.815], [4.055, 8.059, 22.232], [7.54, 5.526, 19.501], [0.561, 1.557, 23.813], [0.56, 10.584, 22.425], [0.355, 2.588, 20.048], [6.082, 9.175, 20.618], [2.399, 9.808, 13.333], [5.866, 1.877, 19.504], [0.557, 2.808, 22.229], [7.994, 8.641, 18.438], [5.623, 4.018, 20.641], [9.632, 5.404, 18.986], [9.057, 10.516, 19.018], [9.31, 10.91, 24.239], [4.054, 2.808, 22.229], [7.405, 7.588, 20.091], [0.562, 5.336, 22.426], [2.311, 10.909, 24.239], [3.336, 8.166, 18.17], [5.808, 2.851, 24.184], [2.46, 4.08, 20.618], [4.291, 8.603, 20.009], [2.313, 5.658, 24.24], [4.061, 1.557, 23.814], [9.308, 2.851, 24.184], [4.061, 5.335, 22.425], [5.808, 8.101, 24.187], [9.311, 4.222, 22.713], [9.256, 9.338, 20.654], [7.561, 1.558, 23.812], [4.06, 10.584, 22.425], [0.656, 3.988, 18.622], [5.596, 9.643, 16.971], [5.81, 9.472, 22.714], [5.332, 0.87, 17.817], [7.556, 2.811, 22.228], [9.006, 1.603, 20.227], [8.786, 2.094, 16.683], [9.312, 5.66, 24.239], [2.065, 1.611, 19.584], [7.562, 5.337, 22.423], [3.763, 3.559, 18.355], [4.412, 8.073, 16.055], [9.129, 8.243, 15.369], [5.342, 6.956, 19.368], [0.1, 2.917, 15.726], [0.197, 9.975, 14.536], [-0.034, 3.47, 13.029], [5.889, 2.807, 13.818], [8.999, 5.996, 17.244], [10.271, 1.546, 18.007], [4.094, 10.476, 19.248], [6.709, 9.649, 14.485], [4.133, 0.956, 14.454], [1.895, 2.807, 17.13], [0.982, 7.773, 14.008], [9.445, 4.516, 11.439], [0.408, 6.91, 16.156], [7.89, 6.682, 14.359], [4.938, 9.926, 12.517], [6.623, 5.496, 17.39], [3.03, 5.668, 18.774]]}, "notes_on_the_results": {"known_limit": "Where our DFT code holds a lanthanide's 4f shell in the core, it uses pslibrary's PAW files with an added f projector. That projector was set by agreement with VASP, so a repeat in VASP isn't wholly independent. "}, "run_times": ["melt and quench of 2 cells with the learned potential PET-MAD, 64 runs (164 atoms): 3,372 to 6,911 s each on 4 vCPUs (AMD EPYC).", "r²SCAN relaxation in our DFT code, 128 runs (164 atoms): 130 to 1,704 s each on 16 vCPUs (AMD EPYC, Intel Xeon).", "HSE06 single point in our DFT code, 4 runs (164 atoms): 450 to 790 s each on 16 vCPUs (AMD EPYC)."]}